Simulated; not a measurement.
{"formula": "Cs2KMoBr6", "space_group": "Fm-3m", "property": "magnetic ground state among collinear orders", "method": {"name": "r²SCAN+U+rVV10 (U = 2.7 eV on Mo)", "program": "dft", "known_error": "On oxides and halides with a U in our tests, it told rightly whether a magnet has a net moment or is an antiferromagnet in 158 of 184, missed measured ordered moments by 0.3 μB on average, and gave an order to 10 of 11 that really have none. Its competing phases and elements may have used any of our builds. Put on one zero, their energies agreed within 0.13 meV per atom in nine of ten, but about one magnetic run in fifty ended in another state."}, "notes": ["The moments are spins alone, and a site's is that within a sphere whose radius is about 0.4 of its atom's shortest bond. That holds only a third to three quarters of a 4d or 5d ion's spin."], "caution": "Some of these results are doubtful; see the notes after them.", "values": {"magnetic_order": "antiferromagnetic", "kind_of_order_is_decided_in_this_method": true, "net_moment_μB_per_formula_unit": 0.0, "site_moments_μB": {"Mo": [2.3, -2.3]}, "list_of_orders": [{"order": "the ground state's order (spins opposed in 2/3 of the Mo–Mo pairs at 8.00 Å)", "energy_meV_per_magnetic_atom": -1.8}, {"order": "spins opposed in half of the Mo–Mo pairs at 8.00 Å", "energy_meV_per_magnetic_atom": -1.5}, {"order": "parallel spins", "energy_meV_per_magnetic_atom": 0}, {"order": "no moments", "energy_meV_per_magnetic_atom": 3470}]}, "structure": {"cell": {"a": 11.309}, "sites": [["Cs", "8c", 0.25, 0.25, 0.25], ["K", "4a", 0, 0, 0], ["Mo", "4b", 0.5, 0.5, 0.5], ["Br", "24e", 0.2693, 0, 0]], "relaxed_in": "r²SCAN+U+rVV10 (U = 2.7 eV on Mo)", "starting_structure": "a calculated one from the Materials Project"}, "ground_state": {"method": "r²SCAN+U+rVV10", "program": "dft", "energy_above_hull_meV_per_atom": 15}, "notes_on_the_results": {"notes": ["By their coarse meshes of k-points, the list's energies can be several meV off.", "Spins are opposed in 2/3 of the Mo–Mo pairs at 8.00 Å and in none at 11.31 Å. The spins form alternating (100) layers, 5.7 Å apart. With its spins parallel, the net moment is 3.00 μB per formula unit, which counts the spin outside the spheres too. The spins lie 8.0 Å or more apart and hardly couple, so they would be paramagnetic at all but the lowest temperatures.", "This is the lowest state found from four collinear starts. The list's distances and energies, per Mo, are from rougher runs with fewer k-points, on the structure relaxed from parallel spins. With the full k-points, and relaxed only where that promised a gain, this state lies 1.8 meV per Mo below parallel spins. Relaxing this order promised next to no gain, so its structure is the one to which the parallel start relaxed. In the list, the state at +3470 is a metal.", "The gap in r²SCAN+U+rVV10 may be too narrow, but a U on Mo or W can also open a gap in a crystal that is really a metal."]}}